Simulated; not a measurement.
{"formula": "Li3Sb", "space_group": "Fm-3m", "property": "electronic permittivity and Born charges", "method": {"name": "HSE06 perturbation theory, with the ions held, on the structure from r²SCAN", "program": "dft", "known_error": "In our tests of HSE06 on 19 crystals without moments, the electronic permittivity was typically 2% from the measured one, and at worst 35% too low."}, "notes": ["The indices and the reflectance, at normal incidence, hold well below the gap and above the vibrations, and the polarisability is by Clausius and Mossotti's relation.", "Tensors have x along a and y in the plane of a and b, and a Born tensor is that of the atom at its site's listed position, with a row for each direction of the field. An element's sites are numbered in the structure's order.", "The structure's stability wasn't tested in HSE06.", "The values leave out spin–orbit coupling.", "The remaining notes are on the crystal's structure and ground state.", "A real form can lie above another if it is made at high pressure or temperature. DFT can also misrank two forms, as r²SCAN puts rutile above anatase, and hcp Co above bcc.", "With spin–orbit coupling a gap in r²SCAN is usually too narrow, so it needn't be nearer the real one than the gap without."], "caution": "Some of these results are doubtful; see the notes after them.", "values": {"electronic_permittivity": 8.93, "refractive_index": 2.99, "principal_refractive_indices": [2.988, 2.988, 2.988], "birefringence": 0.0, "reflectance_below_the_gap": 0.248, "electronic_polarisability_Å3_per_formula_unit": 12.1, "electronic_permittivity_tensor": [[8.93, 0, 0], [0, 8.93, 0], [0, 0, 8.93]], "born_charges_e": [{"site": "Li1", "mean": 1.46}, {"site": "Li2", "mean": 0.74}, {"site": "Sb", "mean": -2.94}]}, "structure": {"cell": {"a": 6.546}, "sites": [["Li", "4a", 0, 0, 0], ["Li", "8c", 0.25, 0.25, 0.25], ["Sb", "4b", 0.5, 0.5, 0.5]], "relaxed_in": "r²SCAN", "starting_structure": "a measured one from the Crystallography Open Database"}, "ground_state": {"method": "r²SCAN", "program": "dft", "energy_above_hull_meV_per_atom": 10, "magnetic_order": "none"}, "notes_on_the_results": {"notes": ["Where the gap without exact exchange is narrow or closed, as it is here, HSE06's electronic permittivity can be far off.", "The remaining notes are on the crystal's structure and ground state.", "The crystal lies 10 meV per atom above another structure of this formula, a measured one (COD 1010289) in space group P6_3/mmc.", "Without spin–orbit coupling, a narrow gap in r²SCAN of a compound of Sb, Te, Hg or Tl can be too wide as well as too narrow."]}, "run_times": {"this_property": ["HSE06 single point (4 atoms, 4×4×4 k-mesh): 3 s on 16 vCPUs (AMD EPYC).", "HSE06 DFPT permittivity and Born charges with their ground state (4 atoms, 4×4×4 k-mesh, 6×6×6 k-mesh for the field's response in a reduced basis, 8×8×8 k-mesh for the sum of the electric susceptibility, 3×3×3 k-mesh for the exact exchange in that response): 35 s on 16 vCPUs (AMD EPYC).", "Together these used 10 vCPU-minutes."]}}